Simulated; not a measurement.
{"formula": "Sc3GeC", "space_group": "Cmcm", "property": "Bader charges", "method": {"name": "r²SCAN, with Bader's analysis of the density", "program": "our DFT code", "known_error": "In our tests on over 100 crystals, our DFT code's and VASP's mean charges of an element differed by 0.01 e in the median, and by about 0.3 e at most, in perchlorates, where our DFT code's match a calculation with all the electrons."}, "notes": ["Sites are numbered by element in the order of the structure's list, and are given only where an element's atoms differ by 0.05 e or more.", "A Bader charge is not an oxidation state: in a salt it's usually smaller, and in an alloy it also counts how the atoms share the space.", "Our own script averages the atoms' charges, and gives any maximum of the density on a bond between two like atoms of a non-metal or metalloid to those atoms.", "Electrons between the atoms, as in an electride, count as an atom's unless the density has a maximum there.", "The remaining notes are on the crystal's structure and ground state.", "r²SCAN can give a metal moments that are too large, or that the real one lacks, and can choose the wrong order."], "caution": "The crystal's structure or ground state is in some doubt; see the notes after the results.", "structure": {"cell": {"a": 3.403, "b": 11.637, "c": 8.863}, "sites": [["Sc", "4c", 0, 0.0497, 0.25], ["Sc", "8f", 0, 0.3738, 0.0465], ["Ge", "4c", 0, 0.7467, 0.25], ["C", "4a", 0, 0, 0]], "relaxed_in": "r²SCAN", "starting_structure": "a calculated one from the Alexandria database"}, "values": {"mean_charges_e": {"Sc": 1.47, "Ge": -2.07, "C": -2.36}, "charges_of_unlike_sites_e": {"Sc1": 1.35, "Sc2": 1.54}, "mean_basin_volumes_Å3": {"Sc": 12.3, "Ge": 32.4, "C": 18.6}}, "ground_state": {"method": "r²SCAN", "program": "our DFT code", "energy_above_hull_meV_per_atom": 49, "magnetic_order": "ferromagnetic", "kind_of_order_is_decided_in_this_method": false}, "notes_on_the_results": {"notes": ["The remaining notes are on the crystal's structure and ground state.", "The crystal lies 49 meV per atom above another structure of this formula, one built by analogy with a form of Sc₃SnC, in space group Pm-3m.", "The magnetic order is undecided, since the lowest states are too close to rank with confidence."]}, "run_times": {"this_property": ["Our DFT code, r²SCAN single point with Bader charges (10 atoms, 600 k-points, spin-polarised): 48 s on 16 vCPUs (Intel Xeon)."]}}